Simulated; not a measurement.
{"formula": "In2AlN3", "space_group": "Cmc2_1", "property": "point defect", "of": {"defect": "Al vacancy"}, "method": {"name": "HSE06 supercell at one k-point, with the atoms held where r²SCAN left them after a search in PBEsol, and corrected for its size", "program": "VASP 6.6.1, with our DFT code for the band gap and the permittivities, and pydefect 0.10.1 for the correction", "known_error": "This sort of defect wasn't checked systematically, but donors' levels deeper than 0.1 eV were 0.3 eV from measured ones on average, and anion vacancies' 0.5 eV."}, "notes": ["Charges from +3 to −3 were calculated, in a supercell of 72 atoms whose images lie 10.2 Å apart. There, at one mean-value k-point, away from Γ, VASP relaxed 52 defect structures with PBEsol, and then, with r²SCAN, the best at each charge that the defect held. A relaxation stops, often at its first step in the second functional, once it is predicted to gain under 4 meV more in the first or 8 meV in the second, and that gain is counted. One that runs out of steps may have up to 50 meV left. The size correction (after Kumagai and Oba) uses a static permittivity of 10.5 to 12.1 by axis.", "At a charge of −1 or above, the vacancy's holes can bond the anions around it in many ways. So further starting structures brought those anions together, or moved one towards the empty site. The most promising new structures, if any, were also relaxed in r²SCAN, and count where it finds them clearly lower. A still lower one isn't ruled out.", "A shallow level's depth isn't the hybrid's own, since the model takes its mass and permittivity from the study in r²SCAN.", "The remaining notes are on the crystal's structure and ground state.", "The gap in r²SCAN is typically 20 to 30% too narrow, by our tests."], "caution": "Some of these results are doubtful; see the notes after them.", "structure": {"cell": {"a": 10.206, "b": 5.874, "c": 5.442}, "sites": [["In", "8b", 0.1619, 0.1736, 0], ["Al", "4a", 0, 0.341, 0.4976], ["N", "4a", 0, 0.3681, 0.1487], ["N", "8b", 0.1512, 0.1817, 0.601]], "relaxed_in": "r²SCAN", "starting_structure": "a calculated one from the Alexandria database"}, "values": {"host_band_gap_eV": 2.06, "stable_charges": [3, 2, 1, 0], "further_charges_may_be_stable": true, "transition_levels": [{"charges": "+3/+2", "above_valence_band_eV": 1.04, "below_conduction_band_eV": 1.02}, {"charges": "+2/+1", "above_valence_band_eV": 1.52, "below_conduction_band_eV": 0.54}, {"charges": "+1/0", "above_valence_band_eV": 2.04, "below_conduction_band_eV": 0.02, "kind": "shallow donor"}]}, "ground_state": {"method": "r²SCAN", "program": "our DFT code", "energy_above_hull_meV_per_atom": 12, "magnetic_order": "none"}, "notes_on_the_results": {"notes": ["VASP then ran HSE06 on seven of the defect's structures and on the perfect cell, with the atoms held. Those are the states that were stable in r²SCAN or might become so, and the hybrid hasn't tested any other charge. The valence-band top is the perfect cell's highest level, moved by r²SCAN's step from its k-point to the true top, and the gap of 2.1 eV is HSE06's by our DFT code.", "As the Fermi level rises through the gap, the defect's charge goes from +3 to +2, then +1, then 0. (+3/+2) lies 1.04 eV above the valence-band top and 1.02 eV below the conduction-band bottom. (+2/+1) lies 1.52 eV above the valence-band top and 0.54 eV below the conduction-band bottom. (+1/0) is shallow: no deeper state of its electron was found, and a hydrogen-like model with a calculated band mass of 0.17 free-electron masses binds it by roughly 0.019 eV. No negative state was found to be stable in the gap (though the crossing (+1/−2) lies only 0.01 eV inside the conduction band).", "Counting from the valence-band top, the study from r²SCAN's energies, in the same gap, has (+3/+2) at 1.11 eV; (+2/+1) at 1.50 eV; (+1/−1) at 1.97 eV; (−1/−2) at 2.05 eV.", "At a charge of +1, one N atom nearby moves 2.1 Å, into the empty site, and then has 3 N at 1.51 to 1.54 Å. At a charge of +2, with one unpaired electron and 52% of the atoms' spin on one N, one N atom nearby moves 2.4 Å, into the empty site, and then has 3 N at 1.43 to 1.46 Å. At a charge of +3, one N atom nearby moves 2.5 Å, into the empty site, and then has 3 N at 1.38 Å.", "At a charge of +3, HSE06 leaves a force of 1.3 eV/Å, net of any in the perfect cell, on an atom, so that state might gain up to some tenths of an eV by relaxing.", "At a charge of +1, +2 and +3 it has in effect become N on Al's site beside a vacancy of N. No barrier to that change was calculated, so a plain vacancy may persist, with other levels. Only the nearest neighbours are listed, so longer bonds may be left out.", "The study in r²SCAN has these doubts, which the hybrid hasn't tested. With the Fermi level at the conduction-band bottom, In on Al's site and a distant vacancy of In together cost 0.5 eV less, so there this vacancy may turn into such a pair."]}, "run_times": {"this_property": ["Our DFT code, r²SCAN single point (12 atoms, 72 k-points): 8 s on 4 vCPUs (Intel Xeon Platinum 8259CL).", "Our DFT code, HSE06 single point with band energies (12 atoms, 90 k-points, bands at 1 k-point): 50 s on 16 vCPUs (AMD EPYC).", "Our DFT code, r²SCAN single point with band energies (12 atoms, 150 k-points, bands at 4 k-points): 12 s on 4 vCPUs (AMD EPYC).", "Our DFT code, r²SCAN DFPT Γ-point phonons, permittivity and Born charges with their ground state (12 atoms, 144 k-points, 576-point k-mesh for the density and further k-points of its own for the field's response): 8.1 min on 4 vCPUs (Intel Xeon 6975P-C).", "pydefect, finite-size charge corrections, 61 runs: 2 to 3 s each on 4 vCPUs, summing to 2.2 min.", "Its runs, timed or not, include those on the perfect crystal, and the semilocal search for the defect's structures."]}}